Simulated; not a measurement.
{"property": "migration barrier of a dopant or an impurity", "host": "ZrSiO4", "host_structure": "zircon-type", "guest": "As", "defect": "interstitial As", "charge": -1, "unpaired_electrons": 0, "choice_of_charge": "A rough first look in r²SCAN tried the charges +5, +3, +1 and −1. This one was taken as the lowest of those over part of the gap. It needn't be the stable one at a given Fermi level.", "definition": "The highest point of the lowest path that was found on which the guest can travel without end in at least one direction, counted from the defect's lowest form (a form is a relaxed local minimum), at a fixed charge and spin. As for diffusion in equilibrium, the path needn't pass through that form, though a guest that starts there has to get out of it first. The guest may take a host atom's site while that atom stays beside it (within 3.3 Å for the lowest form, unless the path has a lower one, and about 4.7 Å on the way, or 0.3 Å more in the larger cell). It leaves out the energy to form the defect, and any trapping at others.", "method": "Plane-wave PAW DFT in our DFT code, on the host's r²SCAN lattice, with the supercell fixed and all atoms free. Forms were relaxed from many starts and joined by climbing-image elastic bands, in r²SCAN at 420 eV, in 96 sites with one mean-value k-point. The search then went on from its low forms and hops in 324 sites with the Γ point. In all it took 141 relaxations and 99 bands in r²SCAN. r²SCAN's barrier is from single points on the deciding structures, at 520 eV with one mean-value k-point. HSE06's adds to each of those the change from r²SCAN to HSE06 in the 96-site cell, where both relaxed the forms and the bands. HSE06 had no search of its own. The barrier has no spin polarisation. Single points at 420 eV, with the searches' k-points, then tested the lowest form and the highest saddle against r²SCAN's triplet and, if that lay under 2.5 eV above, against a start with opposite spins. Warnings about magnetism can come from those. A charged cell has a uniform background, and no correction, which would nearly cancel in a barrier. There is no zero-point, thermal, spin–orbit or added dispersion term.", "known_errors": "Against measured barriers of interstitials, r²SCAN missed 13 in covalent semiconductors, mostly silicon, by 0.11 eV on average (at worst 0.75 too low); 5 of H, Li and He in TiO₂, SnO₂ and In₂O₃ by 0.42 eV on average (at worst 1.15 too low); and 10 loosely measured ones, most in nitrides, by 0.43 eV on average (at worst 1.15 too low). HSE06 did about as well. None was of a halogen or in HfO₂, ZrO₂ or Al₂O₃, and a measured barrier can include trapping or be along a harder direction. The search can miss a lower form or path. A second one, with other random starts and twice the effort, moved 3 of 97 barriers by over 0.1 eV. VASP, on the same structures, came within 0.02 eV of 18 r²SCAN barriers of closed-shell defects in hosts with a gap, on average, and 0.11 at worst.", "migration_barrier_eV": {"r2SCAN": 0.6, "HSE06": 0.61}, "r2SCAN_barrier_is_for_travel": "along [0 0 1]", "directions": {"about": "These are r²SCAN's as relaxed, and those by extent count from form A. Directions and planes are in the conventional cell, and stand for their equivalents, which together may span more dimensions than one path does. All but the lowest had a lighter search, and so are upper bounds.", "r2SCAN_barriers_by_extent_of_travel_eV": {"along [0 0 1]": 0.6, "in all three dimensions": 1.32}}, "path": {"about": "Structures and energies here are r²SCAN's as relaxed, before the final single points, and energies count from form A. A letter stands for all of a form's copies by symmetry, and a hop may be taken either way. Up to five of the lowest forms are listed, with those on the path. Other atoms than those named may lie well off their sites.", "forms": {"A": {"r2SCAN_energy_eV": 0.0, "is": "As between the sites. Nearest to the guest are 2 O at 2.02 to 2.16 Å, 1 Si at 2.19 Å and 1 Zr at 2.51 Å."}, "B": {"r2SCAN_energy_eV": 0.03, "is": "As 0.3 Å from a site of O, with a displaced O atom 1.8 Å from it. Nearest to the guest are 1 O at 1.80 Å and 1 Si at 2.14 Å."}, "C": {"r2SCAN_energy_eV": 0.11, "is": "As between the sites. Nearest to the guest are 1 O at 1.90 Å, 1 Si at 2.15 Å and 1 O at 2.35 Å."}, "D": {"r2SCAN_energy_eV": 0.17, "is": "As between the sites. Nearest to the guest are 1 O at 1.95 Å, 1 Si at 2.32 Å and 1 O at 2.34 Å."}, "E": {"r2SCAN_energy_eV": 0.62, "is": "As 0.9 Å from a site of O, with a displaced O atom 1.9 Å from it. Nearest to the guest are 1 O at 1.86 Å and 1 Si at 2.17 Å."}}, "hops": [{"hop": 1, "between": ["A", "A"], "largest_moves": "As by 1.4 Å", "r2SCAN_energies_along_it_eV": [0.0, 0.29, 0.6, 0.16, 0.18, 0.2, 0.0], "is_the_highest": true}, {"hop": 2, "between": ["A", "A"], "largest_moves": "As by 0.9 Å", "r2SCAN_energies_along_it_eV": [0.0, 0.11, 0.19, 0.1, 0.0]}], "a_sequence_of_hops_that_repeats": [1, 2], "at_the_highest_saddle": "Nearest to the guest are 2 O at 2.11 Å and 1 Zr at 2.43 Å."}, "r2SCAN_as_relaxed_by_sites_in_the_supercell_eV": {"96": 0.66, "324": 0.6, "96, for the larger cell's form and saddle": 0.66}, "structures": {"about": "The cells are the host's r²SCAN ones. The atoms are those within 4.5 Å of the guest, in Å from it, as r²SCAN relaxed them. The saddle needn't lie beside the lowest form.", "space_group": "I4_1/amd (141)", "conventional_cell_ang": [[6.624, 0.0, 0.0], [0.0, 6.624, 0.0], [0.0, 0.0, 5.988]], "supercell_ang": [[-9.935, 9.935, 8.982], [9.935, -9.935, 8.982], [9.935, 9.935, -8.982]], "lowest_form": ["As 0.00 0.00 0.00", "O -0.25 2.00 -0.12", "O -0.17 -2.12 0.41", "Si -1.43 1.28 1.05", "Zr 2.06 1.33 -0.54", "O 2.31 -0.90 -0.96", "O -1.77 -1.02 -1.72", "Zr -1.34 1.27 -1.93", "Si -1.51 -2.15 -0.58", "O 2.37 -0.01 1.52", "O -1.71 0.09 2.24", "O 0.78 1.34 -2.45", "O -2.65 1.33 -0.05", "Zr 2.05 -2.04 0.97", "O -2.61 -2.12 0.61", "Si 2.03 1.23 2.49", "O 2.00 2.45 1.41", "Si 2.02 -2.08 -2.02", "Zr -1.41 -2.02 2.52", "O 0.73 -1.99 2.85", "O -1.41 2.48 2.15", "O 0.73 -2.01 -3.02", "O 0.75 1.20 3.51", "O 1.97 -3.30 -0.95", "O -1.41 -3.38 -1.60", "O 2.03 3.41 -0.93", "O -1.50 3.43 -1.67", "O -1.32 0.02 -3.93", "Si 1.98 1.28 -3.52", "O 3.22 1.29 -2.47", "Zr -1.40 -2.07 -3.52", "O 4.13 1.28 -0.12", "O -3.46 1.26 -2.42", "Zr -1.39 1.26 4.01"], "highest_saddle": ["As 0.00 0.00 0.00", "O -0.67 1.92 -0.54", "O 1.92 -0.67 0.54", "Zr 1.72 1.72 0.00", "Si -1.87 -1.87 0.00", "O -2.27 -0.73 1.16", "O -0.73 -2.27 -1.16", "Zr 1.52 -1.74 -1.49", "Zr -1.74 1.52 1.49", "O 0.34 1.87 2.01", "O 1.87 0.34 -2.01", "Si -1.89 1.60 -1.55", "Si 1.60 -1.90 1.55", "O 0.32 -1.77 2.54", "O -1.77 0.32 -2.54", "O -3.05 1.50 -0.44", "O 1.50 -3.05 0.44", "O -3.07 -1.81 -1.11", "O -1.81 -3.07 1.11", "Si 1.56 1.62 3.01", "Si 1.62 1.56 -3.01", "O 1.62 2.80 -1.95", "O 2.80 1.62 1.95", "O -1.71 0.31 3.40", "O 0.31 -1.71 -3.40", "Zr -1.84 -1.81 2.98", "Zr -1.81 -1.84 -2.98", "O 3.76 1.53 -0.39", "O 1.53 3.76 0.39", "O 3.64 -1.84 -1.11", "O -1.84 3.64 1.11", "O -1.94 2.77 -2.67", "O 2.77 -1.94 2.67", "O 1.54 0.34 4.03", "O 0.34 1.54 -4.03"]}, "warnings_in_any_run_including_those_set_aside": {"cutoff_below_recommended": "The cutoff of 420 eV is below the recommended 500 eV.", "changed_orbitals": "An atom's p, d or f electrons moved to other orbitals or atoms between two SCF runs.", "neb_electronic_states": "The barrier may be based on energies from two different electronic states.", "neb_end_point": "The first end point is at least 0.022 eV higher than another geometry on the same side of the energy maximum, so the barrier from this end point is underestimated.", "lost_moment": "An atom or the cell lost its initial magnetic moment."}, "run_times": ["a first look at one charge, with several r²SCAN relaxations side by side, in our DFT code (97 atoms): 232 s on 16 vCPUs (AMD EPYC).", "a stretch of the search, which is many r²SCAN relaxations and elastic bands, in our DFT code, 4 runs (97 to 325 atoms): 3,916 to 6,303 s each on 16 vCPUs (AMD EPYC).", "r²SCAN single point, in our DFT code, 2 runs (97 atoms): 17 to 19 s each on 16 vCPUs (AMD EPYC).", "r²SCAN single point, at the higher cutoff and on the finer mesh, in our DFT code, 5 runs (325 atoms): 82 to 116 s each on 16 vCPUs (AMD EPYC).", "relaxations in r²SCAN and then in HSE06, in our DFT code, 3 runs (97 atoms): 107 to 114 s each on 16 vCPUs (AMD EPYC).", "elastic bands in r²SCAN and then in HSE06, with their ends' relaxations, in our DFT code, 2 runs (97 atoms): 502 to 608 s each on 16 vCPUs (AMD EPYC).", "HSE06 single point, in our DFT code (97 atoms): 61 s on 16 vCPUs (AMD EPYC).", "r²SCAN single points that test a closed shell against spin-polarised states, in our DFT code (325 atoms): 394 s on 16 vCPUs (AMD EPYC).", "r²SCAN and HSE06 single points that test a closed shell against spin-polarised states, in our DFT code, 2 runs (97 atoms): 231 to 439 s each on 16 vCPUs (AMD EPYC)."]}